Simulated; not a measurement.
{"series": "A free film of a compound in the phase tetragonal (P4₂/nmc) with (100) faces, 8 layers of cations thick, at its crystal's own lattice, with 1 × (3 O replaced by 2 N) on each face of the cell", "what_changes": "the compound", "about": "These values are gathered from the members' own records, and the series may have further members that aren't given here. A pair of members is compared in the methods that have both. The methods disagree on it if two put it in opposite orders, each by more than any stated margin, and it's otherwise too close to tell if one is within that margin. Signs are counted likewise. A percentage is null where the mean size is within the margin. Agreement between methods doesn't show that they're right.", "quantities": [{"quantity": "the mean surface energy of its two faces, against free NH3 and H2O at 0 K, in J/m²", "methods_and_checks": ["Single points, in VASP unless another code is named, on r²SCAN+rVV10 structures that the learned potential PET-MAD searched, at 0 K with static nuclei. One-shot HSE06 is HSE06's energy and levels on r²SCAN+rVV10's orbitals, without self-consistency. It hasn't been checked against measurements. A search with twice the effort, from another seed, found a lower form, by over 0.02 J/m², in 3 of 34 films with an ending or moved ions that keep their phase. The largest gain was 0.09 J/m², or 8% of their mean surface energy. The records give the forms so found, but a film with no such start may have missed as much."], "members": [{"member": "HfO2", "note": "A film that we count as having left this phase is 0.19 J/m² lower in r²SCAN+rVV10. Any faces with which it leaves its phase are passed over, so its faces needn't be those that it has at other thicknesses.", "r²SCAN+rVV10": 3.907, "r²SCAN": 3.59, "PBEsol": 3.25, "LDA": 3.681, "one-shot HSE06": 3.216, "HSE06": 3.209}, {"member": "ZrO2", "note": "A film that we count as having left this phase is 0.07 J/m² lower in r²SCAN+rVV10.", "r²SCAN+rVV10": 3.73, "r²SCAN": 3.438, "PBEsol": 3.123, "LDA": 3.559, "one-shot HSE06": 3.119, "HSE06": 3.123}, {"member": "Hf0.5Zr0.5O2", "note": "A film that we count as having left this phase is 0.16 J/m² lower in r²SCAN+rVV10. Any faces with which it leaves its phase are passed over, so its faces needn't be those that it has at other thicknesses. The bare film that its change counts from is only metastable, 0.30 J/m² over one that has left the phase, in r²SCAN+rVV10.", "r²SCAN+rVV10": 3.85, "r²SCAN": 3.564, "PBEsol": 3.262, "LDA": 3.664, "one-shot HSE06": 3.266, "HSE06": 3.265}], "agreement": {"margin": 0.02, "all methods": {"on_each_member's_sign": {"agree": 3, "disagree": 0}, "on_each_pair's_order": {"agree": 2, "disagree": 1}}, "r²SCAN against r²SCAN+rVV10": {"on_each_member's_sign": {"agree": 3, "disagree": 0}, "on_each_pair's_order": {"agree": 3, "disagree": 0}, "mean_difference": -0.298, "mean_absolute_difference_as_percent_of_the_mean_size": 7.8, "mean_absolute_difference_in_changes_between_members_as_percent_of_their_mean_size": 17.5}, "PBEsol against r²SCAN+rVV10": {"on_each_member's_sign": {"agree": 3, "disagree": 0}, "on_each_pair's_order": {"agree": 2, "disagree": 0, "too_close_to_tell": 1}, "mean_difference": -0.617, "mean_absolute_difference_as_percent_of_the_mean_size": 16.1, "mean_absolute_difference_in_changes_between_members_as_percent_of_their_mean_size": 39.0}, "LDA against r²SCAN+rVV10": {"on_each_member's_sign": {"agree": 3, "disagree": 0}, "on_each_pair's_order": {"agree": 2, "disagree": 0, "too_close_to_tell": 1}, "mean_difference": -0.194, "mean_absolute_difference_as_percent_of_the_mean_size": 5.1, "mean_absolute_difference_in_changes_between_members_as_percent_of_their_mean_size": 31.1}, "one-shot HSE06 against r²SCAN+rVV10": {"on_each_member's_sign": {"agree": 3, "disagree": 0}, "on_each_pair's_order": {"agree": 2, "disagree": 1}, "mean_difference": -0.629, "mean_absolute_difference_as_percent_of_the_mean_size": 16.4, "mean_absolute_difference_in_changes_between_members_as_percent_of_their_mean_size": 60.5}, "HSE06 against r²SCAN+rVV10": {"on_each_member's_sign": {"agree": 3, "disagree": 0}, "on_each_pair's_order": {"agree": 2, "disagree": 1}, "mean_difference": -0.63, "mean_absolute_difference_as_percent_of_the_mean_size": 16.5, "mean_absolute_difference_in_changes_between_members_as_percent_of_their_mean_size": 63.8}}}, {"quantity": "the film's energy over the compound's usual crystal, against free NH3 and H2O at 0 K, in meV per cation", "methods_and_checks": ["Single points, in VASP unless another code is named, on r²SCAN+rVV10 structures that the learned potential PET-MAD searched, at 0 K with static nuclei. One-shot HSE06 is HSE06's energy and levels on r²SCAN+rVV10's orbitals, without self-consistency. It hasn't been checked against measurements. A search with twice the effort, from another seed, found a lower form, by over 0.02 J/m², in 3 of 34 films with an ending or moved ions that keep their phase. The largest gain was 0.09 J/m², or 8% of their mean surface energy. The records give the forms so found, but a film with no such start may have missed as much."], "members": [{"member": "HfO2", "note": "A film that we count as having left this phase is 0.19 J/m² lower in r²SCAN+rVV10. Any faces with which it leaves its phase are passed over, so its faces needn't be those that it has at other thicknesses.", "r²SCAN+rVV10": 1248.7, "r²SCAN": 1177.6, "PBEsol": 1067.3, "LDA": 1170.6, "one-shot HSE06": 1078.2, "HSE06": 1075.3}, {"member": "ZrO2", "note": "A film that we count as having left this phase is 0.07 J/m² lower in r²SCAN+rVV10.", "r²SCAN+rVV10": 1149.7, "r²SCAN": 1083.4, "PBEsol": 990.4, "LDA": 1093.7, "one-shot HSE06": 1007.1, "HSE06": 1006.9}, {"member": "Hf0.5Zr0.5O2", "note": "A film that we count as having left this phase is 0.16 J/m² lower in r²SCAN+rVV10. Any faces with which it leaves its phase are passed over, so its faces needn't be those that it has at other thicknesses. The bare film that its change counts from is only metastable, 0.30 J/m² over one that has left the phase, in r²SCAN+rVV10.", "r²SCAN+rVV10": 1208.8, "r²SCAN": 1145.2, "PBEsol": 1050.8, "LDA": 1144.9, "one-shot HSE06": 1070.7, "HSE06": 1069.1}], "agreement": {"margin": 3.0, "all methods": {"on_each_member's_sign": {"agree": 3, "disagree": 0}, "on_each_pair's_order": {"agree": 3, "disagree": 0}}, "r²SCAN against r²SCAN+rVV10": {"on_each_member's_sign": {"agree": 3, "disagree": 0}, "on_each_pair's_order": {"agree": 3, "disagree": 0}, "mean_difference": -67.0, "mean_absolute_difference_as_percent_of_the_mean_size": 5.6, "mean_absolute_difference_in_changes_between_members_as_percent_of_their_mean_size": 7.6}, "PBEsol against r²SCAN+rVV10": {"on_each_member's_sign": {"agree": 3, "disagree": 0}, "on_each_pair's_order": {"agree": 3, "disagree": 0}, "mean_difference": -166.0, "mean_absolute_difference_as_percent_of_the_mean_size": 13.8, "mean_absolute_difference_in_changes_between_members_as_percent_of_their_mean_size": 23.6}, "LDA against r²SCAN+rVV10": {"on_each_member's_sign": {"agree": 3, "disagree": 0}, "on_each_pair's_order": {"agree": 3, "disagree": 0}, "mean_difference": -66.0, "mean_absolute_difference_as_percent_of_the_mean_size": 5.5, "mean_absolute_difference_in_changes_between_members_as_percent_of_their_mean_size": 22.3}, "one-shot HSE06 against r²SCAN+rVV10": {"on_each_member's_sign": {"agree": 3, "disagree": 0}, "on_each_pair's_order": {"agree": 3, "disagree": 0}, "mean_difference": -150.0, "mean_absolute_difference_as_percent_of_the_mean_size": 12.5, "mean_absolute_difference_in_changes_between_members_as_percent_of_their_mean_size": 32.7}, "HSE06 against r²SCAN+rVV10": {"on_each_member's_sign": {"agree": 3, "disagree": 0}, "on_each_pair's_order": {"agree": 3, "disagree": 0}, "mean_difference": -152.0, "mean_absolute_difference_as_percent_of_the_mean_size": 12.6, "mean_absolute_difference_in_changes_between_members_as_percent_of_their_mean_size": 34.0}}}, {"quantity": "the film's gap, in eV", "methods_and_checks": ["Single points, in VASP unless another code is named, on r²SCAN+rVV10 structures that the learned potential PET-MAD searched, at 0 K with static nuclei. One-shot HSE06 is HSE06's energy and levels on r²SCAN+rVV10's orbitals, without self-consistency. The crystals' ionisation energies in HSE06, one-shot or self-consistent, against 9 from photoemission on oxides and GaN: 7% off on average (our mark is 10%), and 3 are too large in size; the changes between them are 71% off (mark 50%), and 24 of 27 go the right way. This missed our marks. A search with twice the effort, from another seed, found a lower form, by over 0.02 J/m², in 3 of 34 films with an ending or moved ions that keep their phase. The largest gain was 0.09 J/m², or 8% of their mean surface energy. The records give the forms so found, but a film with no such start may have missed as much. One-shot gaps are wider than self-consistent ones by 10% in TiO2, 32% in CeO2, and within 5% of them in our other compounds that had both."], "members": [{"member": "HfO2", "note": "A film that we count as having left this phase is 0.19 J/m² lower in r²SCAN+rVV10. Any faces with which it leaves its phase are passed over, so its faces needn't be those that it has at other thicknesses.", "r²SCAN+rVV10": 3.75, "one-shot HSE06": 4.68, "HSE06": 4.6}, {"member": "ZrO2", "note": "A film that we count as having left this phase is 0.07 J/m² lower in r²SCAN+rVV10.", "r²SCAN+rVV10": 3.64, "one-shot HSE06": 4.68, "HSE06": 4.61}, {"member": "Hf0.5Zr0.5O2", "note": "A film that we count as having left this phase is 0.16 J/m² lower in r²SCAN+rVV10. Any faces with which it leaves its phase are passed over, so its faces needn't be those that it has at other thicknesses. The bare film that its change counts from is only metastable, 0.30 J/m² over one that has left the phase, in r²SCAN+rVV10.", "r²SCAN+rVV10": 3.49, "one-shot HSE06": 4.43, "HSE06": 4.36}], "agreement": {"margin": 0.05, "all methods": {"on_each_member's_sign": {"agree": 3, "disagree": 0}, "on_each_pair's_order": {"agree": 2, "disagree": 0, "too_close_to_tell": 1}}, "one-shot HSE06 against r²SCAN+rVV10": {"on_each_member's_sign": {"agree": 3, "disagree": 0}, "on_each_pair's_order": {"agree": 2, "disagree": 0, "too_close_to_tell": 1}, "mean_difference": 0.97, "mean_absolute_difference_as_percent_of_the_mean_size": 26.7, "mean_absolute_difference_in_changes_between_members_as_percent_of_their_mean_size": 42.3}, "HSE06 against r²SCAN+rVV10": {"on_each_member's_sign": {"agree": 3, "disagree": 0}, "on_each_pair's_order": {"agree": 2, "disagree": 0, "too_close_to_tell": 1}, "mean_difference": 0.897, "mean_absolute_difference_as_percent_of_the_mean_size": 24.7, "mean_absolute_difference_in_changes_between_members_as_percent_of_their_mean_size": 46.2}}}, {"quantity": "the crystal's ionisation energy through the film's faces, as their mean, in eV", "methods_and_checks": ["Single points, in VASP unless another code is named, on r²SCAN+rVV10 structures that the learned potential PET-MAD searched, at 0 K with static nuclei. One-shot HSE06 is HSE06's energy and levels on r²SCAN+rVV10's orbitals, without self-consistency. The crystals' ionisation energies in HSE06, one-shot or self-consistent, against 9 from photoemission on oxides and GaN: 7% off on average (our mark is 10%), and 3 are too large in size; the changes between them are 71% off (mark 50%), and 24 of 27 go the right way. This missed our marks. A search with twice the effort, from another seed, found a lower form, by over 0.02 J/m², in 3 of 34 films with an ending or moved ions that keep their phase. The largest gain was 0.09 J/m², or 8% of their mean surface energy. The records give the forms so found, but a film with no such start may have missed as much. One-shot gaps are wider than self-consistent ones by 10% in TiO2, 32% in CeO2, and within 5% of them in our other compounds that had both."], "members": [{"member": "HfO2", "note": "A film that we count as having left this phase is 0.19 J/m² lower in r²SCAN+rVV10. Any faces with which it leaves its phase are passed over, so its faces needn't be those that it has at other thicknesses.", "r²SCAN+rVV10": 6.44, "one-shot HSE06": 7.15, "HSE06": 7.06}, {"member": "ZrO2", "note": "A film that we count as having left this phase is 0.07 J/m² lower in r²SCAN+rVV10.", "r²SCAN+rVV10": 6.42, "one-shot HSE06": 7.14, "HSE06": 7.03}, {"member": "Hf0.5Zr0.5O2", "note": "A film that we count as having left this phase is 0.16 J/m² lower in r²SCAN+rVV10. Any faces with which it leaves its phase are passed over, so its faces needn't be those that it has at other thicknesses. The bare film that its change counts from is only metastable, 0.30 J/m² over one that has left the phase, in r²SCAN+rVV10.", "r²SCAN+rVV10": 6.24, "one-shot HSE06": 6.94, "HSE06": 6.83}], "agreement": {"margin": 0.05, "all methods": {"on_each_member's_sign": {"agree": 3, "disagree": 0}, "on_each_pair's_order": {"agree": 2, "disagree": 0, "too_close_to_tell": 1}}, "one-shot HSE06 against r²SCAN+rVV10": {"on_each_member's_sign": {"agree": 3, "disagree": 0}, "on_each_pair's_order": {"agree": 2, "disagree": 0, "too_close_to_tell": 1}, "mean_difference": 0.71, "mean_absolute_difference_as_percent_of_the_mean_size": 11.2, "mean_absolute_difference_in_changes_between_members_as_percent_of_their_mean_size": 10.0}, "HSE06 against r²SCAN+rVV10": {"on_each_member's_sign": {"agree": 3, "disagree": 0}, "on_each_pair's_order": {"agree": 2, "disagree": 0, "too_close_to_tell": 1}, "mean_difference": 0.607, "mean_absolute_difference_as_percent_of_the_mean_size": 9.5, "mean_absolute_difference_in_changes_between_members_as_percent_of_their_mean_size": 15.0}}}, {"quantity": "the mean surface stress, in N/m", "methods_and_checks": ["Single points, in VASP unless another code is named, on r²SCAN+rVV10 structures that the learned potential PET-MAD searched, at 0 K with static nuclei. One-shot HSE06 is HSE06's energy and levels on r²SCAN+rVV10's orbitals, without self-consistency. It hasn't been checked against measurements. A search with twice the effort, from another seed, found a lower form, by over 0.02 J/m², in 3 of 34 films with an ending or moved ions that keep their phase. The largest gain was 0.09 J/m², or 8% of their mean surface energy. The records give the forms so found, but a film with no such start may have missed as much."], "members": [{"member": "HfO2", "note": "A film that we count as having left this phase is 0.19 J/m² lower in r²SCAN+rVV10. Any faces with which it leaves its phase are passed over, so its faces needn't be those that it has at other thicknesses.", "r²SCAN+rVV10": 1.05}, {"member": "ZrO2", "note": "A film that we count as having left this phase is 0.07 J/m² lower in r²SCAN+rVV10.", "r²SCAN+rVV10": 0.87}, {"member": "Hf0.5Zr0.5O2", "note": "A film that we count as having left this phase is 0.16 J/m² lower in r²SCAN+rVV10. Any faces with which it leaves its phase are passed over, so its faces needn't be those that it has at other thicknesses. The bare film that its change counts from is only metastable, 0.30 J/m² over one that has left the phase, in r²SCAN+rVV10.", "r²SCAN+rVV10": 1.53}]}]}